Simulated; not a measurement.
{"material": "amorphous C₅₀H₃₁Si₁₉ at 1.668 g/cm³", "nominal_atomic_percent": {"C": 50.0, "H": 31.0, "Si": 19.0}, "how_its_cells_were_made": "Learned potentials (NEPs) cooled 6 melts of about 129 atoms (starting temperature 3400 to 3800 K) at 7.9 to 130 K/ps, at the stated density. Of several coolings of each, the amorphous one of lowest energy was annealed by the learned potential PET-MAD. The amorphous ones were 5 from NEP89 and 1 from the NEP fitted to PBEsol. VASP, in r²SCAN+rVV10 without spin, then relaxed each glass's atoms at 0 K. Springs hindered gas molecules from forming while it was hot. The density is an input. So fast a quench leaves far more dangling bonds than a real film has, and the composition may really crystallise or unmix.", "remarks": ["Some of these results are doubtful; see the notes after them."], "cells": 6, "density": {"method": "It's an input.", "g_per_cm3": 1.67}, "pressure": {"method": "The static pressure at that density, in r²SCAN+rVV10 by our DFT code.", "known_error": "It was within 1.5 GPa of VASP's in 19 films. It depends on the quench, and isn't a prediction of a deposited film's stress.", "gpa": -0.8}, "thermal_conductivity": {"method": "Calculated by the harmonic theory of Allen and Feldman, in r²SCAN+rVV10 without spin, by our plane-wave PAW DFT code. That relaxed each cell's atoms again at its volume, to 0.003 eV/Å, and found its force constants by perturbation theory, at 500 eV and the k-point (¼, ¼, ¼). They were interpolated to 4×4×4 wavevectors. The long-ranged forces of the Born charges are left out in every cell, where the filled and empty levels at that k-point, which may be a defect's, lie within 0.5 eV, and the levels there are smeared by 0.05 eV. A mode's diffusivity sums its couplings to the others by the heat flux, and we gave that sum's delta function a Gaussian's standard deviation of 1.8 to 1.9 meV, which is four spacings of the lower half of the modes. The modes have Bose–Einstein statistics, and the structure is frozen at every temperature. Anharmonicity, the long free paths of sound waves, any electrons' heat and a film's interfaces are left out.", "known_error": "It failed its check, and can read far too low. For 17 films of silicon nitride, silicon and carbon at room temperature, it gave a median 0.7 of the measured value, and 0.4 to 1.0 for eight in ten. It told them apart no better than one constant does. Hydrogenated silicon came out at a third of the measured value, and a bulk diamond-like carbon at under a tenth. Three carbon films read 0.8 to 1.5 at room temperature, and 0.4 to 0.9 at 100 K.", "numerical_tests": "In tests on ten networks' cells, more k-points moved the value at 300 K by 1% or less, and the Born charges' forces by up to 3%. Twice the atoms raised silicon's by 11%. VASP's force constants, with our own sum, agreed within about 1% in one cell.", "at_300_k_w_per_m_k": 0.564, "its_standard_error_over_the_cells": 0.02, "by_cell_at_300_k_w_per_m_k": {"1": 0.687, "2": 0.541, "3": 0.548, "4": 0.53, "5": 0.527, "6": 0.55}, "thermal_diffusivity_at_300_k_mm2_per_s": 0.362, "by_temperature_w_per_m_k": {"100 K": 0.276, "150 K": 0.391, "200 K": 0.47, "250 K": 0.525, "300 K": 0.564, "400 K": 0.613, "500 K": 0.641, "600 K": 0.659}}, "minimum_thermal_conductivity": {"method": "Cahill and Pohl's formula, for comparison, with the speeds of sound from Voigt's averages of VASP's r²SCAN+rVV10 elastic constants. For those a learned potential proposed how the ions follow a strain.", "known_error": "For 17 films, the value at 300 K was a median 0.75 of the measured one, and 0.55 to 1.5 for eight in ten. It told them apart no better than one constant does.", "longitudinal_and_transverse_speeds_km_per_s": [6.85, 4.04], "at_300_k_w_per_m_k": 1.3, "at_high_temperature_w_per_m_k": 1.6}, "thermodynamics": {"method": "Our harmonic sums over the same r²SCAN+rVV10 modes of our DFT code, at constant volume.", "known_error": "They weren't checked against measurements. They leave out anharmonicity, expansion, the glass transition and the configurational entropy.", "heat_capacity_j_per_g_k": {"100 K": 0.284, "150 K": 0.466, "200 K": 0.637, "250 K": 0.793, "300 K": 0.934, "400 K": 1.17, "500 K": 1.34, "600 K": 1.48}, "vibrational_entropy_at_300_k_j_per_k_and_mole_of_atoms": 9.29, "zero_point_energy_mev_per_atom": 177.0}, "vibrations": {"method": "Our sums over the same harmonic r²SCAN+rVV10 modes and Allen–Feldman diffusivities of our DFT code, with the cells pooled. A participation ratio is 1 where all atoms share a mode's energy equally.", "known_error": "They weren't checked against measurements. In four cells of various glasses, VASP's wavenumbers agreed within about 5 cm⁻¹ (root mean square). So small a cell describes the lowest band poorly, and overstates a localised mode's participation ratio.", "columns": ["per cent of the modes", "their mean diffusivity in mm²/s", "per cent of the conductivity at 300 K", "their mean participation ratio at Γ"], "by_wavenumber_per_cm": {"0 to 200": [10.8, 0.65, 43.2, 0.27], "200 to 400": [16.2, 0.443, 38.5, 0.31], "400 to 600": [13.4, 0.238, 13.3, 0.26], "600 to 800": [14.0, 0.096, 3.7, 0.18], "800 to 1000": [11.5, 0.05, 1.0, 0.1], "1000 to 1200": [7.7, 0.025, 0.2, 0.07], "1200 to 1400": [8.5, 0.023, 0.1, 0.07], "1400 to 1600": [6.9, 0.02, 0.0, 0.06], "1600 to 1800": [0.4, 0.0, 0.0, 0.03], "1800 to 2000": [0.1, 0.0, 0.0, 0.02], "2000 to 2200": [0.7, 0.005, 0.0, 0.01], "2200 to 2400": [0.1, 0.0, 0.0, 0.01], "2600 to 2800": [0.1, 0.0, 0.0, 0.01], "2800 to 3000": [1.9, 0.001, 0.0, 0.01], "3000 to 3200": [7.3, 0.002, 0.0, 0.01], "3200 to 3400": [0.3, 0.0, 0.0, 0.01]}}, "notes_on_the_results": {"remarks": ["The cells together hold free molecules, which a real film might lose: 2 CH4."]}, "run_times": ["r²SCAN+rVV10 relaxation, perturbation theory and Allen–Feldman sums in our DFT code, 6 runs (128 to 130 atoms): 676 to 1,609 s each on 16 vCPUs (AMD EPYC)."]}